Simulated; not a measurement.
{"formula": "Cs3PCl7", "space_group": "P4/mbm", "property": "refractive index and optical absorption", "method": {"name": "r²SCAN+rVV10 by independent particles, moved to HSE06's gap, without excitons, local fields, phonons or spin–orbit coupling", "program": "dft", "known_error": "We have no test on magnets, and in our tests on 54 other crystals with direct gaps over 1.2 eV, it missed the refractive index measured below the gap by 3% on average."}, "notes": ["The onsets share the error of HSE06's gap. We have no test on such magnets, and in our tests on 44 magnetic insulators of 3d metals HSE06 missed the measured gap by 0.7 eV on average.", "The remaining notes are on the crystal's structure and ground state.", "r²SCAN+rVV10 can choose the wrong magnetic order, or give one to a crystal that really has none."], "caution": "Some of these results are doubtful; see the notes after them.", "values": {"refractive_index_at_long_wavelengths": 1.89, "electronic_permittivity": 3.57, "refractive_index_at_589_nm": 1.9, "refractive_index_at_589_nm_by_polarisation": {"across c": 1.92, "along c": 1.86}, "birefringence_at_long_wavelengths": 0.121, "birefringence_at_589_nm": 0.065, "abbe_number": null, "onset_of_direct_absorption_at_1_per_μm_eV": 1.06, "onset_above_band_gap_eV": 0.04, "onset_of_direct_absorption_at_10_per_μm_eV": 1.1, "direct_absorption_at_589_nm_per_μm": 0, "efficiency_of_an_ideal_solar_cell_0.5_μm_thick_by_direct_absorption_percent": 6.4}, "structure": {"cell": {"a": 9.764, "c": 7.143}, "sites": [["Cs", "2a", 0, 0, 0], ["Cs", "4h", 0.1793, 0.6793, 0.5], ["P", "2d", 0, 0.5, 0], ["Cl", "2b", 0, 0, 0.5], ["Cl", "4g", 0.1641, 0.6641, 0], ["Cl", "8k", 0.383, 0.883, 0.2267]], "relaxed_in": "r²SCAN+rVV10", "starting_structure": "a calculated one from the Alexandria database"}, "ground_state": {"method": "r²SCAN+rVV10", "program": "dft", "energy_above_hull_meV_per_atom": 34, "magnetic_order": "antiferromagnetic"}, "notes_on_the_results": {"notes": ["Every transition is moved up by 0.54 eV, which makes the least direct gap 1.04 eV, as in HSE06. The band gap in HSE06 is 1.02 eV, and without phonons nothing is absorbed between the two.", "The transition across r²SCAN+rVV10's least direct gap is forbidden or nearly so: its Kane energy 2|p|²/m is under 0.01 eV. No transition at that point up to 3.0 eV higher has a mean Kane energy of 1 eV. But absorption is strong just above that gap, so the transition across the least direct gap doesn't describe the edge.", "The polarisations' onsets lie close together: their spread, from where one reaches 1 per μm to where all do, is 0.05 eV.", "Up to 8 eV, the mean ε₂, smoothed by 0.1 eV, has 6 peaks, of which the lowest in energy and the most prominent are 1.2 at 1.1 eV, 3.2 at 4.2 eV, 4.6 at 6.8 eV and 5.8 at 7.7 eV.", "The mean index rises by 0.0372 from 656 to 486 nm, for an Abbe number of 24.2, which doesn't count, since the crystal absorbs at or near those wavelengths.", "Sunlight (AM1.5G) offers 47.3 mA/cm² above the band gap of 1.02 eV, of which a film 500 nm thick on a mirror, with no reflection at its front, absorbs 10.1. With only the radiative loss of a perfect absorber with that gap, a film's efficiency would be 6.4%. That is as uncertain as the absorption near the edge.", "The shift exceeds the gap that it corrects, so the strength of the absorption near the edge is uncertain. Where that absorption is strong, the index is uncertain too, even at long wavelengths. In a magnet one shift for all transitions is crude, and those within an ion's own shell, which colour many such crystals, are missing.", "The remaining notes are on the crystal's structure and ground state.", "In r²SCAN+rVV10, a gap as narrow as this crystal's is often half the real one, or less."]}, "run_times": {"this_property": ["HSE06 single point with band energies (44 atoms, 4 k-points, bands at 4 k-points, spin-polarised): 1.8 min on 32 vCPUs (Intel Xeon).", "r²SCAN+rVV10 single point with independent-particle optics (44 atoms, 36 k-points, 18-point k-mesh for the optics, 398 bands, k·p interpolation between the k-points, spin-polarised): 3.3 min on 16 vCPUs (Intel Xeon).", "r²SCAN+rVV10 single point with independent-particle optics (44 atoms, 36 k-points, 1 k-point for the optics, 57 empty bands, spin-polarised): 1.7 min on 16 vCPUs (Intel Xeon).", "Together these used 2.3 vCPU-hours."]}}